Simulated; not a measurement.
{"formula": "ScMgRh4Ga2", "space_group": "P4/mmm", "property": "plasma frequency and Fermi velocity", "method": {"name": "r²SCAN", "program": "The DFT code and BoltzTraP2 26.3.1", "known_error": "In our tests on 28 metals, its plasma frequencies missed the measured ones by 13% in the median and were mostly too high, most of all in the magnets Fe and FeSn, at 1.7 and 2.6 times the measured."}, "notes": ["BoltzTraP2 interpolated the bands from 168 irreducible k-points. The sums over the Fermi surface are at 300 K, without spin–orbit coupling. The plasma frequency is Drude's, unscreened. All electrons are taken to have one mean free path λ, which isn't calculated. Correlations that make electrons heavier are left out."], "structure": {"cell": {"a": 4.324, "c": 6.13}, "sites": [["Sc", "1a", 0, 0, 0], ["Mg", "1d", 0.5, 0.5, 0.5], ["Rh", "4i", 0, 0.5, 0.2543], ["Ga", "1b", 0, 0, 0.5], ["Ga", "1c", 0.5, 0.5, 0]], "relaxed_in": "r²SCAN", "starting_structure": "a calculated one from the Open Quantum Materials Database"}, "values": {"plasma_frequency_eV": 4.06, "rms_fermi_velocity_1e5_m_per_s": 6.4, "resistivity_times_mean_free_path_1e-16_ohm_m2": 20.5, "lowest_plasma_frequency_eV": 4.03, "highest_plasma_frequency_eV": 4.12, "resistivity_times_mean_free_path_along_best_axis_1e-16_ohm_m2": 19.8, "resistivity_times_mean_free_path_along_worst_axis_1e-16_ohm_m2": 20.9}, "ground_state": {"method": "r²SCAN", "program": "dft", "energy_above_hull_meV_per_atom": 0, "magnetic_order": "none"}, "notes_on_the_results": {"notes": ["The plasma frequency is 4.03 eV in the ab plane and 4.12 along c, with a root mean square of 4.06. On their own k-mesh, these sums have 0.22 states per eV and atom at the Fermi level.", "The resistivity times λ is 20.9 × 10⁻¹⁶ Ω m² in the ab plane and 19.8 along c, with a harmonic mean of 20.5."]}, "run_times": {"this_property": ["r²SCAN single point with band energies, 2 runs (8 atoms, 392 k-points): 12 s (bands at 75 k-points) and 14 s (bands at 168 k-points) on 4 vCPUs (AMD EPYC).", "r²SCAN single point with band energies (8 atoms, 392 k-points, bands at 320 k-points): 11 s on 16 vCPUs (AMD EPYC).", "BoltzTraP2, band interpolation and Boltzmann transport, 2 runs (8 atoms, 7 bands): 10 s (168 irreducible k-points) and 12 s (75 irreducible k-points) on 4 vCPUs (AMD EPYC).", "Together these used 6.1 vCPU-minutes."]}}